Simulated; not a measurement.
{"formula": "Sc3Pd4Sn", "space_group": "P4/mmm", "property": "optical response and colour of a metal", "method": {"name": "r²SCAN", "program": "dft", "known_error": "In our tests on 21 metals, its reflectance near 633 nm missed the measured one by 4 percentage points in the median, but by 19 to 28 in copper, TiN and AuAl₂, and in an earlier test by 38 in VN."}, "notes": ["The spectrum is that of independent particles, without local fields or spin–orbit coupling. The free electrons' damping isn't calculated, but taken as 0.1 eV. The transitions between bands are smeared by 0.1 eV, and their lifetimes, which would smooth peaks and dips, are left out.", "A reflectance is a flat surface's at normal incidence, and the colour is that of its mirror reflection in daylight. They and ε are means over polarisations. The film is free-standing and has that mean ε, and the sunlight is AM1.5G. The sphere is far smaller than the wavelength, and a value for a range is a mean over photon energy. The dip is the lowest clear local minimum from 390 to 750 nm, and its place is only rough.", "The lowest plasmon is taken as the first energy at which ε₁ rises through zero with an ε₂ under 2, or under 5 if that zero is sharp. The strongest peak of energy loss can lie far higher. Over 8 eV ε₁ often grazes zero, so the plasmon can be many eV wide, and another zero could have counted. Its energy hasn't been tested against measurement."], "structure": {"cell": {"a": 4.641, "c": 6.594}, "sites": [["Sc", "1a", 0, 0, 0], ["Sc", "1b", 0, 0, 0.5], ["Sc", "1c", 0.5, 0.5, 0], ["Pd", "4i", 0, 0.5, 0.2407], ["Sn", "1d", 0.5, 0.5, 0.5]], "relaxed_in": "r²SCAN", "starting_structure": "a calculated one from the Alexandria database"}, "values": {"unscreened_plasma_energy_of_free_electrons_eV": 4.57, "least_unscreened_plasma_energy_over_polarisations_eV": 3.98, "polarisation_of_plasmon_and_onset": "along c", "lowest_plasmon_eV": 11.86, "interband_onset_eV": null, "reflectance_percent": {"450 nm": 33, "550 nm": 41, "633 nm": 53, "650 nm": 56}, "permittivity_at_633_nm": {"ε1": -4.0, "ε2": 9.5}, "dip_in_reflectance": {"wavelength_nm": 420, "reflectance_percent": 32}, "interband_ε2": {"0.5 eV": 46, "0.75 eV": 48, "1 eV": 31, "1.25 eV": 24, "1.5 eV": 17, "2 eV": 9.0, "3 eV": 7.8, "5 eV": 12}, "plasmonic_quality_−ε1/ε2_at_633_nm": 0.42, "colour_CIELAB": {"L*": 71, "a*": 7, "b*": 11, "C*": 13}, "sunlight_absorbed_by_an_opaque_piece_percent": 43, "daylight_through_a_10_nm_film_percent": 46, "width_of_hyperbolic_range_eV": 0.0, "absorption_of_a_small_sphere_in_water_um2_per_um3": {"400 to 700 nm": 23, "700 to 1350 nm": 6.2}, "mean_interband_ε2_from_800_to_2500_nm": 34}, "ground_state": {"method": "r²SCAN", "program": "dft", "energy_above_hull_meV_per_atom": 38, "magnetic_order": "none"}, "notes_on_the_results": {"notes": ["The free electrons' plasma energy is 4.57 eV (4.0 across c and 5.6 along c). The plasmon is given for light polarised along c, where the crystal conducts best. That polarisation's ε₁ first rises through zero at 2.40 eV, but with an ε₂ of 6.0 that is too damped to count as a plasmon. The lowest zero that is sharp, or has little loss, is the plasmon at 11.86 eV.", "Up to 8 eV, the mean ε₂ of the transitions between bands has a local peak of 13 at 4.7 eV. For light polarised along c, the ε₂ of the transitions between bands is already over 1 at 0.3 eV, the lowest energy that is looked at, so no onset is given. A clear window, in which it stays under 1 just above the plasmon, is looked for only where the plasmon lies under 5 eV.", "At 633 nm, depending on the polarisation, it reflects 51% across c and 57% along c, a contrast of 6 points.", "Between 0.5 and 5 eV, a small sphere of it in water absorbs with its most prominent peak at 2.26 eV, where its cross-section for each volume is 28 μm² per μm³ and ε is −1.6 + 6.3i for the polarisation that absorbs most. By 5 eV that cross-section has risen further, to 43. The sphere's plasmon needs ε₁ near −3.5 and a small ε₂.", "From 4.65 eV to 4.86 eV, ε₁ is negative for one polarisation and positive for another, and that is the widest of several such stretches. But to count as hyperbolic it has to be larger in size than ε₂ in both, and no such range is 0.05 eV wide. Within that stretch it comes nearest at 4.77 eV, where ε is 1.1 + 13i across c and −1.0 + 12i along c."]}, "run_times": {"this_property": ["r²SCAN single point with independent-particle optics (8 atoms, 400 k-points, 100-point k-mesh for the optics, 140 bands, k·p interpolation between the k-points): 60 s on 4 vCPUs (AMD EPYC)."]}}